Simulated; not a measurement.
{"material": "amorphous SiO₂/largely crystalline HfO₂ with an oxide layer of 75% Lu and 25% Pm", "family": "dipole layers between amorphous silica and largely crystalline hafnia", "design": {"dopant": "Pm", "codopant": "Lu", "share": 75}, "added_cations_1e14_per_cm2": {"Lu": 5.44, "Pm": 1.81}, "method": "Learned potentials made this structure. NEP89 quenched the two films, and PET-MAD relaxed them, and then, with every mass set to 25 u, melted the middle of the stack at 5000 K, held it at 3200 K for 4.5 ps, cooled it to 1400 K in 9 ps and then to 100 K, and relaxed it. r²SCAN in our DFT code at 500 eV (PAW, Γ point, dipole correction) then relaxed it for up to 12 steps, towards 0.12 eV/Å. Atoms tagged 0 stayed where the potentials put them, and those tagged 2 moved as one body. The undoped stacks' and crystalline oxides' values were calculated beforehand in our DFT code, with the same PAW files. A threshold shift is the vacuum step of a blank, which is the same stack with a layer of HfO₂, less this stack's. The learned potential is poor for open 4f shells, so it melted La in place of Pm, and only the DFT relaxation tells the two apart. There Pm is trivalent, with its 4f electrons held in the core, so their levels are left out of the gap.", "check_against_measurements": "This method missed its check: for six elements, differences between mean shifts were 0.32 V off, where 0.25 was allowed and predicting no change gives 0.44. That supports a large change's direction, and not its size. The other quantities are unchecked. No measured shift was compared for Lu. No measured shift was compared for Pm.", "limits": "There is no silicon channel, gate metal or fixed charge, and the layer was put at the interface by hand. The potentials have no explicit long-range electrostatics. PET-MAD's energies favour large dipoles more than r²SCAN's do, so it probably exaggerates differences between layers. The slab's free faces can set its gap. The melt's height is fixed by an assumed volume for each oxide, which the added thickness mostly repeats.", "note": "This is one small glass. Its step scatters from glass to glass by 0.6 to 1.2 V, depending on the layer, so only the mean of many is a prediction. A state's shares are as our DFT code divides it among the atoms, and another division would give other shares.", "caution": "Some of these results are doubtful; see the notes after them.", "zero_of_the_shifts": "The blank only adds HfO₂ to HfO₂, which should shift nothing, yet its vacuum step lies 0.26 ± 0.05 V from that of the stack with no layer, for an unknown cause. So the zero of these shifts is unsure by about that much, and those from the blank were mostly more negative than the measured ones.", "threshold_shift_of_all_cells_V": {"mean": -0.288, "standard_error": 0.068, "cells": 128, "mean_from_the_stack_with_no_layer": -0.024}, "r2SCAN": {"vacuum_step_hafnia_less_silica_eV": -0.082, "slab_gap_eV": 4.462, "highest_filled_state_shares": {"O": 0.93, "Si": 0.0, "Hf": 0.05, "Pm": 0.0, "Lu": 0.01}, "lowest_empty_state_shares": {"O": 0.42, "Si": 0.01, "Hf": 0.55, "Pm": 0.01, "Lu": 0.02}, "threshold_shift_V": -0.372, "largest_force_left_eV_per_angstrom": 0.076, "dopants": {"Lu": {"effective_coordination_number": 5.33, "oxygen_bond_angstrom": 2.203, "share_of_its_oxygens_on_Si": 0.25, "share_of_its_oxygens_on_Hf": 0.79}, "Pm": {"effective_coordination_number": 5.62, "oxygen_bond_angstrom": 2.403, "share_of_its_oxygens_on_Si": 0.18, "share_of_its_oxygens_on_Hf": 0.73}}, "Si_O_Si_bridges": 44, "oxygens_on_one_Si": 8, "O_O_bonds": 0}, "structure_from_the_learned_potentials": {"cell_angstrom": [10.5, 10.5, 29.0], "elements": "O O Si Si Si O O O Si O O Si O O Si O Si O Si Si O O O O O Si O Si O O O O Si O Si Si O O Si O O O O Si O O O O O O Si O O Si O O O O O O Si O Si O Si Si O O O Si Si O O O O O O O Hf O O Hf O Hf O Hf Hf O Hf O Hf Hf O O Hf O O O Hf O O O O O O Hf O O Hf O O Hf O O Hf O Hf O Hf O Hf Hf Hf O Hf O Hf O O O Hf O O O O O O O O O Hf O O Hf Pm O Lu O O Lu O Lu Lu Lu O Lu Pm O O O O O O O", "tags": "11100011100110011011101000011110000000100010011110101111001111101011100022111121112122111221121122212221122111211111211112212211121212112211111211111111111111111111", "positions_angstrom": [[5.303, 9.476, 10.95], [10.378, 1.263, 9.296], [0.684, 6.347, 11.01], [5.177, 0.056, 6.864], [10.236, 8.836, 7.25], [8.065, 0.122, 8.564], [3.214, 3.169, 12.246], [1.877, 10.463, 10.493], [8.015, 0.452, 11.878], [1.141, 4.42, 7.644], [4.697, 5.555, 5.684], [1.714, 3.474, 11.622], [8.597, 1.731, 12.663], [2.021, 5.082, 5.279], [1.091, 3.98, 6.078], [0.973, 7.993, 11.225], [4.572, 9.315, 12.402], [6.965, 6.523, 6.827], [9.428, 10.469, 9.437], [4.877, 5.003, 9.47], [0.957, 6.218, 9.403], [5.476, 10.496, 8.427], [8.089, 6.675, 9.268], [4.266, 1.364, 6.465], [8.49, 2.088, 6.835], [3.159, 6.142, 5.81], [2.283, 10.496, 5.494], [5.544, 0.288, 10.037], [1.585, 5.089, 11.589], [1.79, 2.667, 10.201], [7.413, 5.025, 11.458], [9.384, 10.019, 6.454], [2.674, 8.983, 6.008], [4.204, 9.258, 6.585], [2.622, 1.268, 6.478], [8.585, 3.684, 6.491], [8.774, 4.814, 7.671], [2.877, 6.382, 7.397], [1.497, 1.22, 9.509], [6.706, 0.15, 6.258], [2.934, 7.616, 5.126], [1.292, 8.655, 6.839], [4.232, 0.092, 13.287], [8.154, 0.487, 6.985], [1.854, 2.555, 5.899], [9.192, 10.19, 11.018], [3.262, 4.992, 9.419], [7.716, 9.763, 12.969], [5.152, 3.766, 10.43], [9.471, 7.399, 7.058], [4.566, 2.654, 11.413], [7.084, 4.106, 5.9], [7.382, 7.693, 11.48], [9.762, 2.562, 13.518], [6.919, 0.867, 10.762], [5.511, 8.308, 13.327], [10.009, 3.853, 5.645], [5.543, 4.683, 8.047], [3.21, 8.572, 12.002], [9.864, 6.37, 11.913], [7.171, 6.344, 10.58], [5.597, 6.317, 10.073], [1.825, 9.326, 11.665], [2.164, 1.002, 8.037], [7.078, 8.224, 12.959], [2.068, 5.464, 8.46], [10.304, 1.918, 14.865], [4.378, 1.352, 10.456], [5.666, 2.532, 12.544], [8.352, 6.4, 7.69], [6.032, 5.204, 6.574], [10.206, 9.215, 8.831], [9.362, 3.281, 22.23], [1.856, 10.141, 21.611], [7.881, 5.505, 16.403], [4.808, 1.362, 17.116], [2.481, 10.453, 18.392], [7.066, 0.709, 19.162], [3.299, 8.542, 22.059], [7.461, 1.174, 16.687], [7.659, 3.406, 17.964], [6.208, 10.215, 17.413], [9.941, 8.625, 23.874], [5.962, 3.696, 20.894], [1.887, 1.546, 23.536], [3.068, 1.505, 21.873], [6.115, 2.937, 16.827], [4.994, 5.678, 20.764], [6.884, 3.984, 13.128], [4.116, 3.323, 22.026], [8.674, 1.362, 22.025], [0.592, 0.005, 19.869], [9.756, 1.661, 20.211], [6.798, 4.698, 22.77], [5.997, 10.444, 20.886], [1.906, 1.696, 20.1], [9.753, 6.975, 21.989], [7.2, 7.688, 23.801], [5.924, 6.562, 22.849], [2.127, 8.684, 16.354], [9.867, 10.116, 21.734], [1.492, 3.497, 21.736], [1.968, 8.593, 23.69], [7.755, 4.423, 20.267], [7.615, 8.911, 20.194], [0.613, 6.868, 23.449], [1.71, 6.757, 21.751], [10.173, 3.192, 18.069], [6.115, 7.467, 19.83], [2.366, 5.014, 20.028], [1.88, 4.972, 23.759], [3.531, 1.714, 18.633], [7.352, 8.71, 16.916], [4.864, 4.555, 16.625], [8.641, 1.618, 18.307], [4.653, 9.249, 16.465], [8.707, 5.185, 21.991], [9.892, 0.01, 18.179], [0.928, 3.485, 19.702], [5.731, 5.381, 13.84], [1.118, 6.781, 19.667], [3.01, 5.118, 22.05], [0.499, 3.33, 23.43], [4.932, 6.989, 18.144], [8.37, 8.484, 22.396], [9.883, 1.365, 23.718], [3.399, 8.593, 18.035], [10.234, 5.178, 20.002], [5.054, 3.399, 19.039], [7.366, 10.278, 22.394], [8.71, 5.118, 18.349], [9.903, 5.156, 23.771], [7.963, 7.434, 14.034], [5.384, 8.333, 21.612], [7.387, 6.79, 21.446], [2.943, 8.09, 20.063], [3.929, 6.708, 23.111], [4.295, 10.466, 22.297], [2.788, 2.438, 15.318], [4.469, 1.246, 20.265], [1.551, 6.767, 16.0], [6.8, 1.967, 21.465], [5.229, 9.356, 19.112], [0.675, 10.215, 23.324], [5.909, 6.856, 15.873], [7.636, 6.687, 18.793], [3.91, 5.134, 18.489], [8.875, 3.929, 13.797], [0.229, 8.541, 19.674], [9.251, 5.762, 14.868], [3.185, 6.051, 15.22], [0.976, 3.032, 16.248], [9.959, 8.299, 12.923], [4.057, 4.138, 14.654], [2.325, 3.313, 18.116], [8.942, 8.419, 18.335], [2.881, 0.098, 15.074], [6.163, 3.078, 14.912], [10.164, 6.646, 17.787], [0.515, 2.868, 12.511], [1.081, 9.811, 13.01], [0.558, 4.936, 15.67], [2.302, 6.686, 17.988], [0.174, 7.393, 14.622]]}, "structure_after_r2SCAN": {"cell_angstrom": [10.5, 10.5, 29.0], "elements": "O O Si Si Si O O O Si O O Si O O Si O Si O Si Si O O O O O Si O Si O O O O Si O Si Si O O Si O O O O Si O O O O O O Si O O Si O O O O O O Si O Si O Si Si O O O Si Si O O O O O O O Hf O O Hf O Hf O Hf Hf O Hf O Hf Hf O O Hf O O O Hf O O O O O O Hf O O Hf O O Hf O O Hf O Hf O Hf O Hf Hf Hf O Hf O Hf O O O Hf O O O O O O O O O Hf O O Hf Pm O Lu O O Lu O Lu Lu Lu O Lu Pm O O O O O O O", "tags": "11100011100110011011101000011110000000100010011110101111001111101011100022111121112122111221121122212221122111211111211112212211121212112211111211111111111111111111", "positions_angstrom": [[5.321, 9.381, 10.879], [10.363, 1.258, 9.317], [0.673, 6.345, 11.034], [5.177, 0.056, 6.864], [10.236, 8.836, 7.25], [8.065, 0.122, 8.564], [3.195, 3.177, 12.155], [1.906, 10.443, 10.415], [7.979, 0.379, 11.87], [1.141, 4.42, 7.644], [4.697, 5.555, 5.684], [1.707, 3.427, 11.527], [8.616, 1.632, 12.658], [2.021, 5.082, 5.279], [1.091, 3.98, 6.078], [0.982, 7.983, 11.194], [4.624, 9.218, 12.357], [6.965, 6.523, 6.827], [9.422, 10.458, 9.439], [4.883, 4.969, 9.476], [0.946, 6.194, 9.415], [5.476, 10.496, 8.427], [8.095, 6.719, 9.242], [4.266, 1.364, 6.465], [8.49, 2.088, 6.835], [3.159, 6.142, 5.81], [2.283, 10.496, 5.494], [5.526, 0.244, 10.044], [1.508, 5.026, 11.574], [1.826, 2.687, 10.077], [7.55, 4.899, 11.244], [9.384, 10.019, 6.454], [2.674, 8.983, 6.008], [4.204, 9.258, 6.585], [2.622, 1.268, 6.478], [8.585, 3.684, 6.491], [8.774, 4.814, 7.671], [2.877, 6.382, 7.397], [1.488, 1.214, 9.49], [6.706, 0.15, 6.258], [2.934, 7.616, 5.126], [1.292, 8.655, 6.839], [4.442, 0.018, 13.244], [8.154, 0.487, 6.985], [1.854, 2.555, 5.899], [9.143, 10.129, 10.995], [3.269, 5.008, 9.423], [7.662, 9.698, 12.942], [5.164, 3.664, 10.335], [9.471, 7.399, 7.058], [4.544, 2.632, 11.385], [7.084, 4.106, 5.9], [7.439, 7.592, 11.479], [9.873, 2.435, 13.419], [6.877, 0.865, 10.79], [5.521, 8.139, 13.224], [10.009, 3.853, 5.645], [5.543, 4.683, 8.047], [3.198, 8.589, 11.992], [9.908, 6.387, 12.032], [7.207, 6.289, 10.539], [5.61, 6.262, 10.11], [1.826, 9.341, 11.612], [2.164, 1.002, 8.037], [7.101, 8.122, 12.945], [2.068, 5.464, 8.46], [10.43, 1.913, 14.804], [4.357, 1.283, 10.502], [5.552, 2.666, 12.611], [8.352, 6.4, 7.69], [6.032, 5.204, 6.574], [10.206, 9.215, 8.831], [9.668, 3.134, 22.014], [2.162, 9.994, 21.395], [8.382, 5.481, 16.212], [5.111, 1.196, 16.867], [2.924, 10.347, 18.05], [7.41, 0.607, 18.99], [3.605, 8.394, 21.844], [7.786, 1.019, 16.508], [8.015, 3.294, 17.679], [6.584, 10.067, 17.256], [10.247, 8.478, 23.659], [6.268, 3.532, 20.694], [2.193, 1.399, 23.32], [3.374, 1.358, 21.657], [6.439, 2.794, 16.636], [5.304, 5.522, 20.526], [7.123, 3.884, 12.968], [4.422, 3.176, 21.81], [8.98, 1.215, 21.81], [0.874, -0.119, 19.706], [10.066, 1.534, 20.009], [7.104, 4.55, 22.555], [6.297, 10.312, 20.694], [2.232, 1.539, 19.86], [10.059, 6.828, 21.773], [7.506, 7.541, 23.585], [6.23, 6.414, 22.634], [2.569, 8.577, 16.086], [10.173, 9.969, 21.519], [1.798, 3.35, 21.521], [2.274, 8.446, 23.474], [8.05, 4.246, 20.04], [7.952, 8.758, 19.99], [0.919, 6.72, 23.234], [2.016, 6.61, 21.535], [10.503, 3.067, 17.882], [6.42, 7.32, 19.632], [2.677, 4.889, 19.805], [2.185, 4.825, 23.543], [3.863, 1.613, 18.423], [7.74, 8.578, 16.793], [5.255, 4.482, 16.408], [8.98, 1.498, 18.086], [5.077, 9.102, 16.284], [9.013, 5.038, 21.775], [10.208, -0.136, 17.999], [1.25, 3.351, 19.509], [6.173, 5.334, 13.788], [1.433, 6.636, 19.435], [3.316, 4.97, 21.835], [0.805, 3.182, 23.215], [5.271, 6.863, 17.932], [8.675, 8.337, 22.18], [10.189, 1.217, 23.502], [3.762, 8.436, 17.818], [10.532, 4.99, 19.888], [5.396, 3.234, 18.789], [7.672, 10.131, 22.178], [9.053, 4.97, 18.196], [10.209, 5.008, 23.555], [8.062, 7.446, 14.036], [5.69, 8.186, 21.397], [7.69, 6.64, 21.228], [3.274, 7.953, 19.83], [4.235, 6.561, 22.895], [4.601, 10.318, 22.082], [3.115, 2.388, 15.184], [4.788, 1.127, 20.062], [1.9, 6.697, 15.727], [7.092, 1.824, 21.301], [5.576, 9.217, 18.928], [0.981, 10.067, 23.108], [6.476, 6.657, 15.874], [7.906, 6.514, 18.564], [4.249, 5.008, 18.283], [9.109, 3.871, 13.552], [0.591, 8.427, 19.535], [9.58, 5.714, 14.526], [3.374, 5.845, 14.848], [1.28, 3.006, 16.044], [10.005, 8.404, 12.95], [4.382, 4.028, 14.442], [2.652, 3.206, 17.907], [9.28, 8.272, 18.239], [3.507, 0.062, 15.238], [6.637, 2.948, 14.758], [10.523, 6.506, 17.827], [0.569, 2.642, 12.337], [1.022, 9.893, 12.875], [0.794, 4.916, 15.498], [2.641, 6.553, 17.713], [0.401, 7.423, 14.535]]}, "notes_on_the_results": {"known_limit": "Where our DFT code holds a lanthanide's 4f shell in the core, it uses pslibrary's PAW files with an added f projector. That projector was set by agreement with VASP, so a repeat in VASP isn't wholly independent. "}, "run_times": ["melt and quench of 2 cells with the learned potential PET-MAD, 64 runs (164 atoms): 2,552 to 5,030 s each on 4 vCPUs (AMD EPYC, Intel Xeon).", "r²SCAN relaxation in our DFT code, 128 runs (164 atoms): 147 to 1,136 s each on 16 vCPUs (AMD EPYC, Intel Xeon).", "HSE06 single point in our DFT code, 4 runs (164 atoms): 464 to 1,301 s each on 16 vCPUs (AMD EPYC, Intel Xeon)."]}